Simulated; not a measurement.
{"formula": "Na2Cd(SO4)2", "space_group": "C2/c", "property": "dielectric response", "method": {"name": "r²SCAN perturbation theory, at 0 K", "program": "dft", "known_error": "In our tests against measurements, in r²SCAN, electronic permittivities of main-group and closed-shell compounds were typically 4% too high (65 crystals), and static ones under 20 were 4% off (85, mostly measured at room temperature)."}, "notes": ["The indices and the reflectance, at normal incidence, hold well below the gap and above the vibrations, and the polarisability is by Clausius and Mossotti's relation. A single permittivity is a mean over directions, and the single index and the reflectance follow from the mean electronic permittivity. The principal indices are listed lowest first, and the birefringence is their spread.", "Tensors have x along a and y in the plane of a and b, and a Born tensor is that of the atom at its site's listed position, with a row for each direction of the field. An element's sites are numbered in the structure's order.", "The listed frequencies are harmonic, at Γ and transverse, with each degenerate set given once. Stability away from Γ wasn't calculated.", "The remaining notes are on the crystal's structure and ground state.", "The gap in r²SCAN is typically 20 to 30% too narrow, by our tests."], "values": {"static_permittivity": 8.51, "electronic_permittivity": 2.52, "ionic_permittivity": 5.99, "refractive_index": 1.59, "principal_refractive_indices": [1.572, 1.592, 1.6], "birefringence": 0.027, "reflectance_below_the_gap": 0.052, "electronic_polarisability_Å3_per_formula_unit": 13.0, "static_permittivity_tensor": [[7.95, 0, -1.07], [0, 6.72, 0], [-1.07, 0, 10.9]], "electronic_permittivity_tensor": [[2.56, 0, 0], [0, 2.54, 0], [0, 0, 2.47]], "born_charges_e": [{"site": "Na", "mean": 1.13, "tensor": [[1.07, -0.04, -0.02], [-0.07, 1.18, -0.15], [-0.01, -0.05, 1.14]]}, {"site": "Cd", "mean": 2.56, "tensor": [[2.69, 0, 0.15], [0, 2.57, 0], [0.11, 0, 2.42]]}, {"site": "S", "mean": 3.48, "tensor": [[3.69, -0.11, -0.13], [-0.51, 3.44, 0.14], [-0.06, -0.3, 3.31]]}, {"site": "O1", "mean": -1.36, "tensor": [[-1.19, -0.31, -0.07], [-0.32, -1.86, -0.33], [-0.09, -0.22, -1.04]]}, {"site": "O2", "mean": -1.5, "tensor": [[-1.03, 0.14, -0.02], [0.15, -1.51, 0.56], [-0.01, 0.74, -1.96]]}, {"site": "O3", "mean": -1.52, "tensor": [[-2.35, 0.36, -0.38], [0.57, -1.16, 0.11], [-0.38, 0.1, -1.04]]}, {"site": "O4", "mean": -1.51, "tensor": [[-1.54, 0.45, 0.54], [0.49, -1.37, -0.36], [0.5, -0.25, -1.62]]}], "infrared_active_frequencies_cm-1": [44, 80, 96, 98, 112, 123, 125, 129, 150, 157, 161, 169, 180, 215, 223, 226, 255, 282, 439, 454, 458, 477, 590, 594, 614, 619, 632, 632, 983, 985, 1049, 1078, 1103, 1137, 1146, 1155], "permittivity_that_each_adds": [0.89, 1.13, 0.12, 0.7, 0.09, 0.05, 0.03, 0.43, 0.51, 0.04, 0.01, 0.3, 0.34, 0.27, 0.05, 0.16, 0.21, 0.07, 0.0, 0.0, 0.0, 0.0, 0.04, 0.02, 0.04, 0.03, 0.01, 0.0, 0.0, 0.01, 0.16, 0.05, 0.15, 0.08, 0.01, 0.0], "other_optical_frequencies_cm-1": [36, 68, 77, 82, 87, 95, 119, 124, 132, 143, 151, 155, 161, 171, 179, 197, 208, 225, 226, 251, 277, 436, 448, 453, 475, 604, 609, 618, 618, 630, 635, 983, 991, 1078, 1082, 1099, 1144, 1159, 1163], "highest_polar_longitudinal_frequency_cm-1": 1215}, "structure": {"cell": {"a": 10.005, "b": 8.211, "c": 8.606, "beta": 113.86}, "sites": [["Na", "8f", 0.1379, 0.0551, 0.436], ["Cd", "4e", 0, 0.5657, 0.25], ["S", "8f", 0.1895, 0.2866, 0.1883], ["O", "8f", 0.1157, 0.1283, 0.1336], ["O", "8f", 0.1363, 0.4106, 0.0524], ["O", "8f", 0.1497, 0.2288, 0.7527], ["O", "8f", 0.1587, 0.3461, 0.3348]], "relaxed_in": "r²SCAN", "starting_structure": "a measured one from the Crystallography Open Database"}, "ground_state": {"method": "r²SCAN", "program": "dft", "energy_above_hull_meV_per_atom": 0, "magnetic_order": "none"}, "notes_on_the_results": {"notes": ["Of the 5.99 that the ions add to the mean permittivity, 1.13 comes from the vibration at 80 cm⁻¹ (kinetic energy 53% Cd and 31% O), 0.89 from that at 44 cm⁻¹ (53% O and 40% Na) and 0.70 from that at 98 cm⁻¹ (47% Cd and 42% O). The polar vibrations' mean frequency, weighted by what each adds and taken over inverse squares, is 86 cm⁻¹.", "The lowest optical vibration's kinetic energy is 68% Cd and 23% O, and the highest one's 55% O and 45% S.", "The structure's symmetry forbids piezoelectricity."]}, "run_times": {"this_property": ["r²SCAN DFPT Γ-point phonons, permittivity and Born charges with their ground state (26 atoms, 32 k-points, further k-points of its own for the field's response): 55 s on 16 vCPUs (AMD EPYC)."]}}